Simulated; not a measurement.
{"material": "amorphous SiO₂/largely crystalline HfO₂ with an oxide layer of 75% Be and 25% Ce", "family": "dipole layers between amorphous silica and largely crystalline hafnia", "design": {"dopant": "Be", "codopant": "Ce", "share": 25}, "added_cations_1e14_per_cm2": {"Be": 5.44, "Ce": 1.81}, "method": "Learned potentials made this structure. NEP89 quenched the two films, and PET-MAD relaxed them, and then, with every mass set to 25 u, melted the middle of the stack at 5000 K, held it at 3200 K for 4.5 ps, cooled it to 1400 K in 9 ps and then to 100 K, and relaxed it. r²SCAN at 500 eV (PAW, Γ point, dipole correction) then relaxed it for up to 12 steps, towards 0.12 eV/Å. Atoms tagged 0 stayed where the potentials put them, and those tagged 2 moved as one body. The undoped stacks' and crystalline oxides' values were calculated beforehand in the DFT code, with the same PAW files. A threshold shift is the vacuum step of a blank, which is the same stack with a layer of HfO₂, less this stack's.", "check_against_measurements": "This method missed its check: for six elements, differences between mean shifts were 0.32 V off, where 0.25 was allowed and predicting no change gives 0.44. That supports a large change's direction, and not its size. The other quantities are unchecked. No measured shift was compared for Be. No measured shift was compared for Ce.", "limits": "There is no silicon channel, gate metal or fixed charge, and the layer was put at the interface by hand. The potentials have no explicit long-range electrostatics. PET-MAD's energies favour large dipoles more than r²SCAN's do, so it probably exaggerates differences between layers. The slab's free faces can set its gap. The melt's height is fixed by an assumed volume for each oxide, which the added thickness mostly repeats.", "note": "This is one small glass. Its step scatters from glass to glass by 0.6 to 1.2 V, depending on the layer, so only the mean of many is a prediction. A state's shares are as the DFT code divides it among the atoms, and another division would give other shares.", "zero_of_the_shifts": "The blank only adds HfO₂ to HfO₂, which should shift nothing, yet its vacuum step lies 0.26 ± 0.05 V from that of the stack with no layer, for an unknown cause. So the zero of these shifts is unsure by about that much, and those from the blank were mostly more negative than the measured ones. This layer's mean shift is negative from the blank and positive from the stack with no layer, so the calculation doesn't show which way it moves a threshold.", "threshold_shift_of_all_cells_V": {"mean": -0.1, "standard_error": 0.067, "cells": 124, "mean_from_the_stack_with_no_layer": 0.153}, "r2SCAN": {"vacuum_step_hafnia_less_silica_eV": -1.424, "slab_gap_eV": 1.479, "highest_filled_state_shares": {"Si": 0.0, "O": 0.95, "Hf": 0.05, "Ce": 0.0, "Be": 0.0}, "lowest_empty_state_shares": {"Si": 0.0, "O": 0.05, "Hf": 0.0, "Ce": 0.94, "Be": 0.0}, "threshold_shift_V": 0.051, "largest_force_left_eV_per_angstrom": 0.089, "dopants": {"Be": {"effective_coordination_number": 3.38, "oxygen_bond_angstrom": 1.603, "share_of_its_oxygens_on_Si": 0.33, "share_of_its_oxygens_on_Hf": 0.67}, "Ce": {"effective_coordination_number": 5.1, "oxygen_bond_angstrom": 2.262, "share_of_its_oxygens_on_Si": 0.46, "share_of_its_oxygens_on_Hf": 0.69}}, "Si_O_Si_bridges": 42, "oxygens_on_one_Si": 12, "O_O_bonds": 0}, "structure_from_the_learned_potentials": {"cell_angstrom": [10.5, 10.5, 28.0], "elements": "Si Si Si O Si O Si O O O O Si Si Si Si O O Si O Si Si O O Si O Si O O Si O O Si O Si O Si Si O Si Si Si O O O O O O O O Si O O O O Si O O O O O O O O O O O O O O O O O O Hf Hf O O O O O O O O O Hf O O O O O O O O Hf O O O Hf O Hf O O Hf O Hf Hf Hf O O O Hf O O Hf Hf O O Hf O O Hf Hf O O O Hf Hf O O Hf Hf O Hf O O O O Hf Hf O O Hf O O O Ce Be O Be Be Be O O O O O O O Be O Ce Be", "tags": "101111000111011101011101101001101000010001110000010101001001000001010111211112112111222122212111221211221122222222112222112121111211212112121221111111111111111111", "positions_angstrom": [[4.522, 5.918, 10.524], [4.583, 10.281, 6.104], [7.608, 7.031, 12.915], [0.752, 1.481, 10.504], [10.051, 8.561, 12.0], [8.225, 3.981, 10.094], [7.96, 3.932, 8.489], [3.571, 0.845, 5.346], [2.392, 4.998, 7.608], [9.36, 1.551, 14.197], [5.698, 6.715, 9.678], [9.913, 3.812, 16.38], [2.43, 1.911, 5.863], [2.29, 1.313, 10.991], [4.631, 2.84, 10.518], [3.056, 0.553, 9.785], [4.439, 0.126, 7.707], [10.016, 2.944, 13.697], [9.932, 1.533, 7.362], [8.228, 4.094, 11.717], [10.234, 0.254, 10.346], [6.414, 7.919, 12.423], [4.771, 2.489, 8.884], [2.382, 9.347, 12.884], [5.409, 1.751, 11.376], [3.667, 1.329, 8.508], [3.159, 6.21, 9.691], [2.744, 3.464, 5.434], [8.448, 7.494, 6.66], [7.605, 6.655, 14.511], [2.182, 0.37, 12.308], [3.612, 7.319, 6.391], [1.16, 2.9, 13.933], [7.721, 10.218, 5.922], [0.664, 5.128, 5.742], [2.115, 6.365, 8.439], [6.062, 6.389, 8.129], [7.234, 3.144, 12.514], [2.249, 4.91, 5.983], [8.604, 1.15, 8.216], [9.87, 1.815, 5.758], [5.034, 4.378, 10.572], [0.316, 9.522, 9.407], [9.563, 7.753, 10.69], [9.361, 3.34, 5.421], [0.924, 1.578, 5.293], [7.606, 2.42, 8.031], [9.434, 7.773, 7.938], [8.337, 8.736, 5.62], [10.284, 7.965, 9.256], [4.711, 6.505, 7.269], [3.044, 2.74, 11.067], [7.852, 10.403, 7.535], [9.829, 10.14, 11.792], [9.651, 4.77, 6.164], [9.295, 4.494, 7.737], [0.76, 6.694, 9.199], [6.132, 10.405, 5.577], [3.072, 6.178, 5.334], [8.047, 5.677, 12.127], [4.128, 8.732, 5.804], [7.008, 7.414, 7.354], [8.808, 6.131, 5.83], [6.715, 4.896, 8.119], [2.352, 7.602, 7.4], [1.104, 8.385, 12.493], [8.712, 0.802, 5.179], [4.362, 6.281, 12.079], [2.51, 1.845, 7.49], [8.872, 0.852, 9.752], [9.057, 7.95, 13.118], [9.718, 3.58, 12.245], [8.606, 1.719, 22.748], [3.822, 6.999, 18.548], [5.334, 10.431, 18.398], [2.332, 5.354, 18.378], [4.267, 10.187, 16.763], [8.576, 3.47, 20.793], [2.453, 9.517, 14.516], [7.083, 9.086, 18.646], [0.921, 8.705, 22.821], [3.887, 7.51, 16.628], [4.675, 5.2, 19.226], [7.297, 5.024, 18.988], [4.73, 5.208, 21.278], [8.609, 8.712, 22.757], [8.573, 10.459, 20.801], [0.462, 2.658, 16.564], [5.85, 3.461, 20.981], [3.36, 1.712, 22.76], [8.579, 6.97, 20.792], [4.461, 1.704, 19.121], [0.606, 6.964, 20.992], [7.882, 3.043, 18.852], [9.468, 1.738, 19.169], [9.823, 5.588, 19.19], [3.362, 8.703, 22.748], [7.32, 6.961, 22.374], [8.695, 7.244, 16.929], [9.986, 5.216, 21.279], [6.784, 0.543, 13.305], [5.56, 5.152, 15.093], [7.314, 3.465, 22.374], [3.327, 6.941, 20.8], [7.913, 7.031, 18.734], [1.962, 1.756, 15.641], [9.986, 8.711, 21.291], [3.32, 10.464, 20.803], [3.321, 3.452, 20.794], [3.36, 5.199, 22.754], [9.986, 1.713, 21.286], [0.919, 1.714, 22.816], [0.916, 5.213, 22.812], [7.317, 10.463, 22.382], [2.406, 8.997, 16.558], [5.422, 3.774, 17.473], [0.598, 3.463, 20.995], [2.071, 10.459, 22.391], [6.17, 8.709, 22.805], [0.599, 10.46, 21.008], [4.888, 3.307, 15.497], [3.667, 3.527, 18.582], [6.165, 5.212, 22.803], [1.055, 5.608, 13.88], [8.606, 5.22, 22.744], [5.961, 7.168, 15.662], [7.82, 0.571, 15.057], [4.614, 7.283, 14.232], [6.36, 1.788, 15.556], [2.069, 6.955, 22.384], [0.691, 6.505, 18.15], [2.064, 8.04, 18.389], [4.729, 1.713, 21.284], [9.698, 8.571, 18.907], [6.167, 1.718, 22.807], [7.023, 1.213, 18.432], [8.965, 10.051, 16.619], [4.738, 8.707, 21.281], [8.659, 10.392, 18.628], [5.845, 10.462, 20.997], [0.513, 7.964, 16.351], [2.07, 3.459, 22.382], [5.852, 6.957, 20.983], [1.58, 0.255, 16.785], [0.135, 5.256, 16.631], [10.042, 6.473, 14.793], [6.571, 1.79, 12.329], [6.524, 9.276, 15.344], [1.976, 4.34, 13.87], [5.968, 5.117, 18.199], [4.845, 7.663, 12.667], [4.594, 8.747, 19.208], [3.458, 4.398, 14.186], [3.803, 1.66, 14.603], [9.467, 4.069, 14.799], [3.888, 8.978, 12.466], [8.541, 3.503, 17.107], [6.026, 6.655, 17.682], [9.592, 8.572, 16.919], [3.16, 2.966, 16.716], [4.893, 10.312, 14.3], [4.39, 5.666, 13.952]]}, "structure_after_r2SCAN": {"cell_angstrom": [10.5, 10.5, 28.0], "elements": "Si Si Si O Si O Si O O O O Si Si Si Si O O Si O Si Si O O Si O Si O O Si O O Si O Si O Si Si O Si Si Si O O O O O O O O Si O O O O Si O O O O O O O O O O O O O O O O O O Hf Hf O O O O O O O O O Hf O O O O O O O O Hf O O O Hf O Hf O O Hf O Hf Hf Hf O O O Hf O O Hf Hf O O Hf O O Hf Hf O O O Hf Hf O O Hf Hf O Hf O O O O Hf Hf O O Hf O O O Ce Be O Be Be Be O O O O O O O Be O Ce Be", "tags": "101111000111011101011101101001101000010001110000010101001001000001010111211112112111222122212111221211221122222222112222112121111211212112121221111111111111111111", "positions_angstrom": [[4.537, 5.995, 10.532], [4.583, 10.281, 6.104], [7.713, 7.194, 12.88], [0.782, 1.536, 10.48], [10.186, 8.628, 11.949], [8.246, 4.033, 10.094], [7.96, 3.932, 8.489], [3.571, 0.845, 5.346], [2.392, 4.998, 7.608], [9.444, 1.803, 14.245], [5.707, 6.764, 9.667], [9.963, 4.085, 16.446], [2.43, 1.911, 5.863], [2.311, 1.386, 10.989], [4.636, 2.906, 10.499], [3.073, 0.58, 9.81], [4.439, 0.126, 7.707], [10.076, 3.203, 13.733], [9.932, 1.533, 7.362], [8.266, 4.241, 11.706], [10.278, 0.301, 10.307], [6.554, 8.107, 12.359], [4.771, 2.489, 8.884], [2.495, 9.442, 12.83], [5.44, 1.87, 11.4], [3.667, 1.329, 8.508], [3.158, 6.247, 9.709], [2.744, 3.464, 5.434], [8.448, 7.494, 6.66], [7.684, 6.881, 14.494], [2.25, 0.496, 12.35], [3.612, 7.319, 6.391], [1.228, 3.204, 13.942], [7.721, 10.218, 5.922], [0.664, 5.128, 5.742], [2.115, 6.365, 8.439], [6.062, 6.389, 8.129], [7.26, 3.33, 12.532], [2.249, 4.91, 5.983], [8.604, 1.15, 8.216], [9.87, 1.815, 5.758], [5.019, 4.45, 10.571], [0.342, 9.566, 9.356], [9.622, 7.814, 10.678], [9.361, 3.34, 5.421], [0.924, 1.578, 5.293], [7.606, 2.42, 8.031], [9.434, 7.773, 7.938], [8.337, 8.736, 5.62], [10.313, 8.001, 9.224], [4.711, 6.505, 7.269], [3.055, 2.812, 11.044], [7.852, 10.403, 7.535], [9.929, 10.202, 11.773], [9.651, 4.77, 6.164], [9.295, 4.494, 7.737], [0.764, 6.71, 9.193], [6.132, 10.405, 5.577], [3.072, 6.178, 5.334], [8.086, 5.826, 12.097], [4.128, 8.732, 5.804], [7.008, 7.414, 7.354], [8.808, 6.131, 5.83], [6.715, 4.896, 8.119], [2.352, 7.602, 7.4], [1.258, 8.473, 12.358], [8.712, 0.802, 5.179], [4.469, 6.434, 12.087], [2.51, 1.845, 7.49], [8.89, 0.869, 9.752], [9.202, 8.051, 13.093], [9.758, 3.781, 12.268], [8.499, 2.052, 22.795], [3.823, 7.313, 18.546], [5.299, 10.73, 18.457], [2.307, 5.676, 18.43], [4.302, 10.432, 16.791], [8.469, 3.803, 20.841], [2.562, 9.508, 14.46], [7.039, 9.401, 18.692], [0.814, 9.038, 22.869], [3.916, 7.763, 16.604], [4.65, 5.515, 19.261], [7.275, 5.343, 19.046], [4.623, 5.54, 21.325], [8.502, 9.044, 22.805], [8.466, 10.792, 20.849], [0.556, 2.974, 16.626], [5.743, 3.794, 21.029], [3.253, 2.045, 22.807], [8.472, 7.302, 20.839], [4.396, 2.016, 19.164], [0.499, 7.297, 21.04], [7.811, 3.363, 18.873], [9.398, 2.063, 19.218], [9.764, 5.96, 19.226], [3.254, 9.036, 22.795], [7.213, 7.294, 22.421], [8.625, 7.576, 16.93], [9.879, 5.548, 21.326], [6.82, 0.78, 13.361], [5.648, 5.41, 15.144], [7.207, 3.798, 22.421], [3.22, 7.274, 20.847], [7.889, 7.334, 18.773], [2.051, 2.125, 15.61], [9.879, 9.043, 21.338], [3.213, 10.797, 20.85], [3.214, 3.785, 20.841], [3.252, 5.531, 22.801], [9.879, 2.046, 21.333], [0.812, 2.046, 22.863], [0.809, 5.546, 22.859], [7.21, 10.796, 22.429], [2.44, 9.255, 16.511], [5.483, 4.054, 17.56], [0.491, 3.796, 21.043], [1.964, 10.792, 22.438], [6.063, 9.041, 22.853], [0.492, 10.793, 21.055], [4.993, 3.578, 15.561], [3.661, 3.836, 18.62], [6.058, 5.545, 22.85], [1.11, 5.901, 13.954], [8.499, 5.552, 22.792], [6.044, 7.402, 15.687], [7.874, 0.855, 15.1], [4.77, 7.539, 14.2], [6.478, 2.102, 15.622], [1.962, 7.288, 22.432], [0.686, 6.833, 18.217], [2.078, 8.361, 18.364], [4.622, 2.045, 21.331], [9.65, 8.89, 18.957], [6.06, 2.051, 22.854], [6.974, 1.516, 18.471], [8.958, 10.357, 16.672], [4.63, 9.04, 21.328], [8.608, 10.712, 18.685], [5.738, 10.795, 21.044], [0.476, 8.261, 16.387], [1.963, 3.792, 22.43], [5.745, 7.29, 21.03], [1.63, 0.532, 16.576], [0.118, 5.555, 16.722], [10.059, 6.731, 14.884], [6.594, 1.989, 12.346], [6.562, 9.538, 15.332], [2.048, 4.651, 13.892], [5.946, 5.431, 18.276], [4.995, 7.852, 12.611], [4.537, 9.056, 19.254], [3.534, 4.669, 14.202], [3.916, 1.885, 14.648], [9.541, 4.323, 14.849], [4.016, 9.15, 12.393], [8.579, 3.797, 17.161], [6.013, 6.953, 17.731], [9.554, 8.878, 16.943], [3.241, 3.289, 16.737], [4.952, 10.494, 14.256], [4.484, 5.916, 13.925]]}, "run_times": ["melt and quench of 2 cells with the learned potential PET-MAD, 64 runs (162 atoms): 1,854 to 4,591 s each on 4 vCPUs (AMD EPYC, Intel Xeon).", "r²SCAN relaxation, 128 runs (162 atoms): 320 to 6,192 s each on 16 vCPUs (AMD EPYC, Intel Xeon).", "HSE06 single point, 4 runs (162 atoms): 455 to 1,738 s each on 16 vCPUs (AMD EPYC, Intel Xeon)."]}